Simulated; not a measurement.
{"what": "The passage of one Ti atom through monolayer 1H-WS₂ with a vacancy of one W and all its six S neighbours.", "series": ["Metals through monolayer 1H-WS₂ with a vacancy of one W and all its six S neighbours (the metal changes)", "Ti through openings in monolayer 1H-WS₂ (the opening changes)"], "method": "Plane-wave PAW DFT in our DFT code, with a smooth cutoff about 360 eV, Gaussian smearing of 0.01 eV, a dipole correction and a search for lower electronic states at each minimum and top. Structures, and every value that names no other method, are from r²SCAN+rVV10 on Γ alone, at its own lattice constant. The values of HSE06+rVV10, rev-vdW-DF2, RPBE are single points at those structures, and not their own minima or saddles. HSE06's rVV10 has our DFT code's own fitted damping. RPBE has no dispersion. Each value under energies includes the change that r²SCAN+rVV10 gave on a Γ-centred 3×3 k-mesh. The periodic cell is neutral, with one guest, and the sheet free-standing, with no substrate, metal film or field. Energies are static, with no zero-point or thermal terms, and with collinear spin and no spin–orbit coupling.", "search": "The learned potential PET-MAD-S 1.6 proposed the structures: it dropped the atom on up to ten spots of each face (or of one, where they're alike) and put it at 16 random places in the sheet, all within 3.8 Å of the defect's middle, and relaxed 1 way through, of which 1 had its minima relaxed in DFT. The minima and tops given here were then relaxed in r²SCAN+rVV10, with every atom free and the cell fixed, the tops by a climbing elastic band. The atom was also dropped into the widest channel in r²SCAN+rVV10 itself. The path is the lowest over all those hops, which may be joined through copies by symmetry. Hops that looked far lower than the highest weren't climbed. No path was tried on which the atom stays behind in place of one of the sheet's, so a lower route may exist. The landings and the path were chosen on the coarser k-mesh. In choosing the deepest minimum, two more within 0.15 eV of the lowest were also compared on the finer one.", "lab_check": "The barriers are unchecked, as we found no measured one for a metal's passage through a known opening. Against related measurements, mostly on supported sheets or bulk crystals, r²SCAN+rVV10 missed two of our marks. Taking a top under the free atom's energy plus 0.3 eV as passable, it gave 4 of 5 reported outcomes (3 of them inferred with DFT's help), but not the only one that was blocked, Au at bilayer silica. For K on graphene it gave a binding 46% (0.46 eV) stronger, and a height just over 7% lower, than those on graphite, against marks of 25% and 7%. It met our marks on 6 bond lengths in graphene's holes (1.2% off on average; 4 are EXAFS fits of N-doped carbon powders) and on adatoms' sites and magnetism (5 of 6 right, but not Co's site).", "known_errors": "The search can miss a lower path or minimum. A second one, with other random starts and twice the effort, moved 5 of 58 random cases' barriers by over 0.1 eV: one down by 0.4 eV (53%), and four up by 8 to 14%. Another learned potential led DFT to a barrier over 0.1 eV lower in 2 of 27 (by 4 to 5%), and to such a deeper minimum in 1 of 28 (by 7% of its binding). Cells about twice as large moved 10 barriers by 0.05 eV on average (1.5% of their mean, but 45% of the smallest), and their binding energies by up to 7%, though the cases that depend most on the k-mesh weren't among them. In 4 cases VASP, on the same structures, differed by up to 0.02 eV in the barrier (at most 8%) and up to 0.13 eV in the binding energy (29% of that one).", "definitions": "A minimum counts if the guest has pulled none of the sheet's atoms from its place and lies within 4.6 Å of the defect's axis, or else only where no other was found. A landing is the lowest such one that an atom dropped from that side relaxed into, which can lie within the sheet, or at which the proposed paths stopped at over 2.1 Å from the middle on that side, if the way from there has the same top. A barrier is the path's top over that landing, so it leaves out the energy to get away again afterwards. The binding energy is the free atom's and the empty sheet's, less that of the deepest minimum that counts, which needn't lie on the path. A height is over the sheet's middle plane, as that lies about the atom. The solid metal is hcp Ti.", "empty_sheet": {"cell": "W26S48", "unstrained_lattice_constant_A": 3.17, "faces_are_alike": true, "widest_straight_channel_radius_to_the_nuclei_A": 3.11, "cell_moment_muB": {"r²SCAN+rVV10": 4.0, "HSE06+rVV10": 4.0, "rev-vdW-DF2": 2.0, "RPBE": 4.0}, "highest_filled_and_lowest_empty_level_from_the_upper_vacuum_eV": {"r²SCAN+rVV10": [-5.6, -5.21], "HSE06+rVV10": [-5.9, -5.0]}, "about": "This is the lowest form that was found from starts near the plain cut. One whose atoms have hopped to other sites could be lower.", "largest_move_as_the_opening_relaxed_A": 0.34}, "free_atom_moment_muB": {"r²SCAN+rVV10": 4.0, "HSE06+rVV10": 2.0, "rev-vdW-DF2": 3.47, "RPBE": 3.67}, "outcome": "In r²SCAN+rVV10 the opening holds the atom 5.4 eV more tightly than the perfect sheet does, so getting away costs more than passing.", "energies": {"barrier_from_above_eV": {"r²SCAN+rVV10": 0.15, "HSE06+rVV10": 0.01, "rev-vdW-DF2": 0.13, "RPBE": 0.18}, "binding_energy_eV": {"r²SCAN+rVV10": 7.23, "HSE06+rVV10": 7.1, "rev-vdW-DF2": 7.63, "RPBE": 7.08}, "top_over_the_free_atom_eV": {"r²SCAN+rVV10": -7.06, "HSE06+rVV10": -6.69, "rev-vdW-DF2": -7.65, "RPBE": -7.11}, "top_over_the_deepest_minimum_eV": {"r²SCAN+rVV10": 0.17, "HSE06+rVV10": 0.42, "rev-vdW-DF2": -0.02, "RPBE": -0.03}, "deepest_minimum_over_the_solid_metal_eV": {"r²SCAN+rVV10": -2.36}, "top_over_the_solid_metal_eV": {"r²SCAN+rVV10": -2.19}, "deepest_minimum_over_an_adatom_on_the_perfect_sheet_eV": {"r²SCAN+rVV10": -5.36, "HSE06+rVV10": -5.45, "rev-vdW-DF2": -5.47, "RPBE": -5.54}, "top_over_an_adatom_on_the_perfect_sheet_eV": {"r²SCAN+rVV10": -5.19, "HSE06+rVV10": -5.03, "rev-vdW-DF2": -5.49, "RPBE": -5.57}}, "agreement": {"barrier_from_above": "The 4 functionals span 0.17 eV (113% of r²SCAN+rVV10's value), and agree on the sign.", "binding_energy": "The 4 functionals span 0.55 eV (8% of r²SCAN+rVV10's value), and agree on the sign.", "top_over_the_free_atom": "The 4 functionals span 0.96 eV (14% of r²SCAN+rVV10's value), and agree on the sign."}, "landing_from_above": {"height_A": 0.45, "nearest_neighbours_A": {"S": [2.51], "W": [2.94, 2.94, 3.04, 3.04, 3.04, 3.04]}, "guest_hirshfeld_moment_muB": 0.28, "guest_bader_charge_e": 1.33, "sheet_bonds_opened": ["S–W from 2.52 to 3.72 Å"], "largest_move_of_a_sheet_atom_A": 1.17, "cell_moment_muB": {"r²SCAN+rVV10": 0.0, "HSE06+rVV10": 0.0, "rev-vdW-DF2": 0.0, "RPBE": 0.0}, "highest_filled_and_lowest_empty_level_from_the_upper_vacuum_eV": {"r²SCAN+rVV10": [-5.74, -5.41], "HSE06+rVV10": [-6.0, -5.33]}}, "deepest_minimum": {"height_A": 0.0, "nearest_neighbours_A": {"W": [2.9, 2.9, 3.01, 3.01, 3.09, 3.09]}, "guest_hirshfeld_moment_muB": 1.09, "guest_bader_charge_e": 1.27, "largest_move_of_a_sheet_atom_A": 0.19, "cell_moment_muB": {"r²SCAN+rVV10": 2.0, "HSE06+rVV10": 2.0, "rev-vdW-DF2": 2.0, "RPBE": 2.0}, "highest_filled_and_lowest_empty_level_from_the_upper_vacuum_eV": {"r²SCAN+rVV10": [-5.76, -5.5], "HSE06+rVV10": [-6.04, -5.28]}}, "top_of_the_path": {"height_A": 0.48, "nearest_neighbours_A": {"W": [2.91, 2.91, 3.03, 3.03, 3.14, 3.14]}, "guest_hirshfeld_moment_muB": 0.5, "guest_bader_charge_e": 1.26, "largest_move_of_a_sheet_atom_A": 0.51, "cell_moment_muB": {"r²SCAN+rVV10": 0.0, "HSE06+rVV10": 0.0, "rev-vdW-DF2": 0.0, "RPBE": 0.0}, "highest_filled_and_lowest_empty_level_from_the_upper_vacuum_eV": {"r²SCAN+rVV10": [-5.72, -5.38], "HSE06+rVV10": [-6.0, -5.15]}, "energy_of_bending_the_sheet_alone_eV": 1.0}, "path": {"about": "From above to below, in r²SCAN+rVV10, without the finer mesh. Energies count from the landing from above, and the images' include the smearing's entropy.", "steps": [{"minimum_eV": 0.0, "height_A": 0.45, "nearest_neighbours_A": {"S": [2.51], "W": [2.94, 2.94, 3.04, 3.04, 3.04, 3.04]}}, {"hop": "climbed", "top_eV": 0.15, "images_height_A": [0.45, 0.5, 0.48, 0.32, 0.64], "images_eV": [0.0, 0.11, 0.15, 0.07, 0.05], "images_cell_moment_muB": [0.0, 0.0, 0.0, 0.0, 2.0]}, {"minimum_eV": 0.05, "height_A": 0.64, "nearest_neighbours_A": {"W": [3.04, 3.04, 3.05, 3.06, 3.06, 3.06]}}, {"hop": "climbed", "top_eV": 0.07, "images_height_A": [0.64, 0.47, 0.1, -0.25, -0.64], "images_eV": [0.05, 0.07, 0.01, 0.03, 0.05], "images_cell_moment_muB": [2.0, 2.0, 2.0, 2.0, 2.0]}, {"minimum_eV": 0.05, "height_A": -0.64, "nearest_neighbours_A": {"W": [3.04, 3.04, 3.05, 3.06, 3.06, 3.06]}}, {"hop": "a copy of another by symmetry", "top_eV": 0.15, "images_height_A": [-0.64, -0.32, -0.48, -0.5, -0.45], "images_eV": [0.05, 0.07, 0.15, 0.11, 0.0], "images_cell_moment_muB": [2.0, 0.0, 0.0, 0.0, 0.0]}, {"minimum_eV": 0.0, "height_A": -0.45, "nearest_neighbours_A": {"S": [2.51], "W": [2.94, 2.94, 3.04, 3.04, 3.04, 3.04]}}], "crosses_this_far_from_the_axis_A": 0.1}, "structures": {"about": "Cartesian positions in Å, from r²SCAN+rVV10, of the guest and of 24 of the sheet's atoms about its way.", "cell": [[14.265, 8.236, 0.0], [-14.265, 8.236, 0.0], [0.0, 0.0, 17.0]], "empty": ["W 3.11 -0.20 0.00", "S 4.69 -0.93 1.57", "S 4.69 -0.93 -1.57", "S -2.88 1.66 1.50", "S -2.88 1.66 -1.50", "W -1.35 2.82 0.00", "S -1.54 4.54 1.58", "S -1.54 4.54 -1.58", "W 1.37 2.82 0.00", "S 2.90 1.68 1.51", "S 2.90 1.68 -1.51", "S 1.55 4.55 1.58", "S 1.55 4.55 -1.58", "W -1.76 -2.60 0.00", "S -0.01 -3.35 1.51", "S -0.01 -3.35 -1.51", "W 1.73 -2.59 0.00", "S 3.15 -3.60 1.57", "S 3.15 -3.60 -1.57", "S -3.16 -3.61 1.58", "S -3.16 -3.61 -1.58", "S -4.70 -0.94 1.58", "S -4.70 -0.94 -1.58", "W -3.11 -0.24 0.00"], "landing_from_above": ["Ti 0.00 -0.05 0.47", "W 2.99 -0.14 -0.03", "S 4.63 -0.91 1.54", "S 4.65 -0.92 -1.57", "S -2.94 1.67 1.56", "S -2.98 1.70 -1.56", "W -1.41 2.60 0.00", "S -1.54 4.43 1.55", "S -1.55 4.42 -1.55", "W 1.41 2.60 0.00", "S 2.94 1.67 1.56", "S 2.98 1.70 -1.56", "S 1.54 4.43 1.55", "S 1.55 4.42 -1.55", "W -1.63 -2.45 0.00", "S 0.00 -2.20 1.75", "S 0.00 -3.37 -1.46", "W 1.63 -2.45 0.00", "S 3.06 -3.57 1.54", "S 3.10 -3.57 -1.56", "S -3.06 -3.57 1.54", "S -3.10 -3.57 -1.57", "S -4.63 -0.91 1.54", "S -4.65 -0.92 -1.57", "W -2.99 -0.14 -0.03"], "deepest_minimum": ["Ti 0.09 -0.05 0.00", "W 2.98 -0.11 0.00", "S 4.63 -0.89 1.56", "S 4.63 -0.89 -1.56", "S -2.99 1.73 1.54", "S -2.99 1.73 -1.54", "W -1.43 2.65 0.00", "S -1.55 4.45 1.55", "S -1.55 4.45 -1.55", "W 1.43 2.65 0.00", "S 2.99 1.72 1.55", "S 2.99 1.72 -1.55", "S 1.56 4.46 1.56", "S 1.56 4.46 -1.56", "W -1.57 -2.56 0.00", "S 0.01 -3.45 1.55", "S 0.01 -3.45 -1.55", "W 1.59 -2.53 0.00", "S 3.08 -3.56 1.56", "S 3.08 -3.56 -1.56", "S -3.08 -3.58 1.56", "S -3.08 -3.58 -1.55", "S -4.63 -0.88 1.55", "S -4.63 -0.88 -1.55", "W -3.00 -0.09 0.00"], "top_of_the_path": ["Ti 0.00 -0.16 0.48", "W 2.99 -0.13 -0.01", "S 4.64 -0.91 1.54", "S 4.64 -0.90 -1.57", "S -2.95 1.68 1.57", "S -2.97 1.70 -1.54", "W -1.40 2.61 0.02", "S -1.54 4.44 1.57", "S -1.54 4.43 -1.53", "W 1.40 2.61 0.02", "S 2.95 1.68 1.57", "S 2.97 1.70 -1.54", "S 1.54 4.44 1.57", "S 1.54 4.43 -1.53", "W -1.64 -2.50 -0.07", "S 0.00 -2.86 1.62", "S 0.00 -3.39 -1.57", "W 1.64 -2.50 -0.07", "S 3.08 -3.56 1.51", "S 3.13 -3.59 -1.60", "S -3.08 -3.56 1.51", "S -3.13 -3.59 -1.60", "S -4.63 -0.91 1.54", "S -4.64 -0.90 -1.57", "W -2.99 -0.13 -0.01"]}, "run_times": ["relaxation with r²SCAN+rVV10 in our DFT code (3 atoms): 5 s on 8 vCPUs (AMD EPYC).", "starting structures, relaxed by the learned potential PET-MAD-S 1.6 (74 atoms): 61 s on 4 vCPUs (AMD EPYC).", "r²SCAN+rVV10 relaxations in our DFT code, with searches for lower electronic states, 23 runs (74 to 75 atoms): 188 to 1,168 s each on 16 vCPUs (AMD EPYC, Intel Xeon 6975P-C).", "a search for resting places and paths, by the learned potential PET-MAD-S 1.6 (75 atoms): 114 s on 8 vCPUs (Intel Xeon).", "r²SCAN+rVV10 climbing elastic band in our DFT code, with a search for lower electronic states at its top, 3 runs (75 atoms): 599 to 3,884 s each on 16 vCPUs (AMD EPYC).", "single points in our DFT code, with searches for lower electronic states, by r²SCAN+rVV10, rev-vdW-DF2, RPBE, 6 runs (1 to 75 atoms): 334 to 1,145 s each on 16 vCPUs (AMD EPYC, Intel Xeon).", "HSE06+rVV10 single point in our DFT code, started from r²SCAN+rVV10's, with searches for lower electronic states, 3 runs (74 to 75 atoms): 29 to 54 s each on one H200.", "HSE06+rVV10 single point in our DFT code, started from r²SCAN+rVV10's, with searches for lower electronic states, 2 runs (1 to 75 atoms): 19 to 49 s each on one H100.", "single points in our DFT code, with searches for lower electronic states, by r²SCAN+rVV10 (74 atoms): 252 s on 16 vCPUs (AMD EPYC).", "r²SCAN+rVV10 single points of the free atom in our DFT code, from 2 starts of its spin, with searches for lower electronic states (1 atoms): 223 s on 8 vCPUs (Intel Xeon).", "rev-vdW-DF2 single points of the free atom in our DFT code, from 2 starts of its spin, with searches for lower electronic states (1 atoms): 129 s on 8 vCPUs (Intel Xeon).", "RPBE single points of the free atom in our DFT code, from 2 starts of its spin, with searches for lower electronic states (1 atoms): 143 s on 8 vCPUs (Intel Xeon).", "HSE06+rVV10 single points of the free atom in our DFT code, from 2 starts of its spin, with searches for lower electronic states (1 atoms): 151 s on 8 vCPUs (AMD EPYC).", "r²SCAN+rVV10 relaxation of the solid metal in our DFT code (2 atoms): 10 s on 8 vCPUs (AMD EPYC)."]}